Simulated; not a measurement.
{"formula": "Mn3Fe5O12", "space_group": "P1", "property": "effective masses", "method": {"name": "r²SCAN+U without spin–orbit coupling or phonons, as the bare bands' conductivity masses, averaged over each edge's carriers at 300 K", "program": "The DFT code and BoltzTraP2 26.3.1"}, "notes": ["A carrier's mass is the harmonic mean over directions.", "The distance to the next band is the least at one k-point, among the states within 0.1 eV of the edge.", "The moments are held in their order, which a real crystal may have lost at 300 K. Another order, even of nearly the same energy, can halve or double a heavy mass.", "Values are capped at 50 mₑ. A heavier mass is only rough, and the interpolation's noise can make it far too light.", "These masses can depend strongly on the U, and with the same U two codes differed by a quarter in one of our tests. Real carriers in such a crystal may hop as small polarons, which are left out.", "The remaining notes are on the crystal's structure and ground state.", "In our tests on oxides, the gap in r²SCAN with a U missed measured ones by 0.5 eV on average, and was about as often too wide as too narrow.", "r²SCAN+U can choose the wrong magnetic order, or give one to a crystal that really has none."], "caution": "Some of these results are doubtful; see the notes after them.", "structure": {"cell": {"a": 8.108, "b": 8.145, "c": 8.259, "alpha": 110.26, "beta": 109.21, "gamma": 108.94}, "sites": [["Mn", "1a", 0, 0, 0], ["Mn", "1a", 0.0002, 0.4971, 0.4931], ["Mn", "1a", 0.5025, 0.4981, 0.997], ["Mn", "1a", 0.5261, 0.7516, 0.7763], ["Mn", "1a", 0.7229, 0.471, 0.753], ["Mn", "1a", 0.9742, 0.2495, 0.7187], ["Fe", "1a", 0.0364, 0.7499, 0.2883], ["Fe", "1a", 0.2127, 0.9612, 0.7466], ["Fe", "1a", 0.2527, 0.2108, 0.4619], ["Fe", "1a", 0.249, 0.714, 0.9655], ["Fe", "1a", 0.2825, 0.5286, 0.2414], ["Fe", "1a", 0.4633, 0.2469, 0.2094], ["Fe", "1a", 0.4982, 0.0027, 0.4961], ["Fe", "1a", 0.7487, 0.7828, 0.5303], ["Fe", "1a", 0.749, 0.2843, 0.0309], ["Fe", "1a", 0.7902, 0.0401, 0.2478], ["O", "1a", 0.0068, 0.048, 0.7643], ["O", "1a", -0.0096, 0.9516, 0.2358], ["O", "1a", 0.0386, 0.4932, 0.2466], ["O", "1a", 0.0557, 0.2883, 0.4978], ["O", "1a", 0.2126, 0.9507, 0.9963], ["O", "1a", 0.2329, 0.4487, 0.953], ["O", "1a", 0.225, 0.2709, 0.2304], ["O", "1a", 0.271, 1.0034, 0.5482], ["O", "1a", 0.2724, 0.7757, 0.225], ["O", "1a", 0.2661, 0.7249, 0.7178], ["O", "1a", 0.4642, 0.2032, 0.9538], ["O", "1a", 0.4622, 0.4452, 0.7303], ["O", "1a", 0.4907, 0.7589, 0.5386], ["O", "1a", 0.4931, 0.2149, 0.4364], ["O", "1a", 0.5375, 0.7884, 0.0341], ["O", "1a", 0.546, 0.538, 0.2659], ["O", "1a", 0.7188, 0.2338, 0.7703], ["O", "1a", 0.7344, 0.2729, 0.2789], ["O", "1a", 0.7363, 0.0007, 0.4591], ["O", "1a", 0.7707, 0.7255, 0.7665], ["O", "1a", 0.7642, 0.5518, 0.0597], ["O", "1a", 0.7882, 0.0503, 0.9968], ["O", "1a", 0.9513, 0.7163, 0.4915], ["O", "1a", 0.9617, 0.5021, 0.7445]], "relaxed_in": "r²SCAN+U (U = 1.7 eV on Mn and 2.5 eV on Fe)", "starting_structure": "a calculated one from the Materials Project"}, "values": {"electron_mass_mₑ": 19, "electron_masses_by_direction_mₑ": {"along c": 7.1, "at 21° from b": "over 50", "normal to the bc plane": "over 50"}, "electron_density_of_states_mass_mₑ": 9.8, "effective_density_of_conduction_states_at_300_K_per_cm3": 7.7e+20, "distance_to_the_next_conduction_band_of_its_spin_eV": 0.04, "hole_mass_mₑ": 33, "hole_masses_by_direction_mₑ": {"along c": 13, "at 21° from b": "over 50", "normal to the bc plane": "over 50"}, "hole_density_of_states_mass_mₑ": 12, "effective_density_of_valence_states_at_300_K_per_cm3": 1e+21, "distance_to_the_next_valence_band_of_its_spin_eV": 0.01}, "ground_state": {"method": "r²SCAN+U", "program": "dft", "energy_above_hull_meV_per_atom": 35, "magnetic_order": "antiferromagnetic"}, "notes_on_the_results": {"notes": ["Electrons: 7.07 mₑ along c, 75 at 21° from b and 680 normal to the bc plane, with a harmonic mean of 19.2. Their density-of-states mass, with all bands and valleys, is 9.84 mₑ. At the edge's own wavevector, the next band of its spin lies 0.19 eV higher. Among the states within 0.1 eV of the edge, that vertical distance falls to about 0.04 eV.", "Holes: 12.6 mₑ along c, 96 at 21° from b and 1900 normal to the bc plane, with a harmonic mean of 33.1. Their density-of-states mass, with all bands and valleys, is 11.8 mₑ. At the edge's own wavevector, the next band of its spin lies 0.13 eV lower. Among the states within 0.1 eV of the edge, that vertical distance falls to about 0.01 eV.", "The gap of these bands, 0.94 eV, is well under HSE06's, 2.22, but HSE06 can overstate the gaps of such compounds, so either may be the nearer.", "The magnetic cell is twice as large as the crystal's primitive cell. That folds the bands, so the next band can be the same one, brought from another wavevector."], "on_the_method": {"known_error": "We have no test on magnets or on bands as narrow as its electrons' and holes', whose masses depend strongly on the functional and the U, and whose real carriers often hop as small polarons."}}, "run_times": {"this_property": ["r²SCAN+U single point with band energies, 6 runs (80 atoms, 48 k-points, spin-polarised): from 2.9 min (bands at 38 k-points) to 38 min (bands at 160 k-points) on 16 vCPUs, summing to 1.9 h.", "BoltzTraP2, band interpolation and Boltzmann transport (80 atoms, 18 bands, 169 irreducible k-points): 6 s on 4 vCPUs (AMD EPYC).", "Together these used 30 vCPU-hours."]}}